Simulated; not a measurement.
{"formula": "La2CuRhO6", "space_group": "P-1", "property": "magnetic ground state among collinear orders", "method": {"name": "r²SCAN+U (U = 3 eV on Cu)", "program": "dft", "known_error": "It can choose the wrong order, or give one to a crystal that really has none, and on three antiferromagnets of divalent Cu in our tests, r²SCAN with a U made the strongest coupling 1.3 to 1.9 times the measured one. Its competing phases and elements may have used any of our builds. Put on one zero, their energies agreed within 0.13 meV per atom in nine of ten, but about one magnetic run in fifty ended in another state."}, "notes": ["The moments are spins alone, and a site's is that within a sphere whose radius is about 0.4 of its atom's shortest bond. That holds only a third to three quarters of a 4d or 5d ion's spin.", "A label such as O2 counts that element's sites, in the structure's order.", "With a U, an order of the d orbitals can distort a crystal far more than it really does."], "caution": "Some of these results are doubtful; see the notes after them.", "values": {"magnetic_order": "ferromagnetic", "kind_of_order_is_decided_in_this_method": true, "net_moment_μB_per_formula_unit": 2.0, "magnetisation_T": 0.19, "site_moments_μB": {"Cu": 0.68, "Rh": 0.56, "O2": 0.09, "O1": 0.08, "O3": 0.12}, "spin_polarisation_at_fermi_level_percent": -100, "whole_band_gap_of_the_insulating_spin_eV": 2.17, "list_of_orders_from_another_structure_or_filling": [{"order": "parallel spins (0.4 μB on Rh)", "energy_meV_per_magnetic_atom": 0}, {"order": "spins opposed in 1/6 of the Cu–Rh pairs at 3.93 Å and 1/3 of the Cu–Cu pairs at 5.47 Å (0.4 μB on Rh)", "energy_meV_per_magnetic_atom": 23}, {"order": "spins opposed in 1/3 of the Cu–Rh pairs at 3.93 Å and 2/3 of the Cu–Cu pairs at 5.47 Å (0.2 μB on Rh)", "energy_meV_per_magnetic_atom": 30}]}, "structure": {"cell": {"a": 5.409, "b": 5.517, "c": 5.555, "alpha": 60.35, "beta": 63.63, "gamma": 62.89}, "sites": [["La", "2i", 0.2545, 0.2492, 0.2429], ["Cu", "1a", 0, 0, 0], ["Rh", "1h", 0.5, 0.5, 0.5], ["O", "2i", 0.1629, 0.3335, 0.7631], ["O", "2i", 0.2825, 0.8131, 0.6591], ["O", "2i", 0.3283, 0.7594, 0.1712]], "relaxed_in": "r²SCAN+U (U = 3 eV on Cu)", "starting_structure": "a calculated one from the Alexandria database"}, "ground_state": {"method": "r²SCAN+U", "program": "dft", "energy_above_hull_meV_per_atom": 17}, "notes_on_the_results": {"notes": ["By their coarse meshes of k-points, the list's energies can be several meV off.", "The runs in the list of orders had another structure, spin state or filling of the orbitals than the ground state, so their energies don't measure the coupling of its spins.", "The polarisation is averaged over about 0.1 eV, and is negative since it favours the minority spin.", "The crystal's relaxation began in space group R-3 with 10 atoms in the primitive cell, and didn't keep that symmetry.", "Another structure of this formula, one built by analogy with a form of La₂CuSnO₆, in space group P2_1/m, lies 16 meV per atom below the crystal.", "The pairs that O bridges at over 140° are Cu–O–Rh at 3.86 to 4.09 Å (152 to 156°).", "This is the lowest state found from ten collinear starts. The list's distances and energies, per Cu or Rh atom, are from rougher runs with fewer k-points, on the structure to which parallel spins first relaxed. With the two compared states relaxed and with the full k-points, the best other state of short period (spins opposed in 1/3 of the Cu–Rh pairs at 3.93 Å and 2/3 of Cu–Cu at 5.47 Å) lies 9.8 meV per Cu or Rh atom higher. An order that turns over less often, as with two layers up and two down, or unevenly, as with one spin in four, lies closer to parallel spins, at +5.6 meV per Cu or Rh atom with the full k-points, but isn't counted as the best other state. The list leaves out further states, from +68 up.", "Parallel spins gain 57 meV per Cu or Rh atom by a distortion that changes the crystal's symmetry, to which an opposed order led, and the comparison allows for that.", "The electrons with a U may settle in several states, and this is the lowest that a search found in this cell. The orbitals with a U have less symmetry than the starting structure, and the atoms were free to follow.", "It is a half-metal, with its gap in the majority spin.", "The crystal comes out as a metal with its U, which suits insulators: a U favours moments, and an order of charges or orbitals that would open a gap can be missed.", "The ground state leaves out spin–orbit coupling, which is strong on Rh, and can change or remove the moments, and with them the order and any gap."]}}